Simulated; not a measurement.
{"formula": "Ti2Ni3In2", "space_group": "R-3m", "property": "magnetic moments under pressure", "method": {"name": "r²SCAN, from cells of slightly less and more volume with the shape and atoms relaxed, at 0 K", "program": "dft", "known_error": "In our tests of r²SCAN on three strongly magnetic metals, the net moment's fall with pressure was within 12% of the measured one in two of them, but three times too small in YFe₂, and in 29 crystals whose d ln m/d ln V was 1 or more, another meta-GGA found no magnetic order in half, and typically differed by a factor of two in the rest."}, "notes": ["The remaining notes are on the crystal's structure and ground state.", "r²SCAN can give a metal moments that are too large, or that the real one lacks, and can choose the wrong order."], "values": {"log_moment_slope_with_log_volume": 1.33, "hydrostatic_bulk_modulus_GPa": 123}, "structure": {"cell": {"a": 4.263, "c": 20.914}, "sites": [["Ti", "6c", 0, 0, 0.3781], ["Ni", "3a", 0, 0, 0], ["Ni", "6c", 0, 0, 0.2635], ["In", "6c", 0, 0, 0.1287]], "relaxed_in": "r²SCAN", "starting_structure": "a calculated one from the Alexandria database"}, "ground_state": {"method": "r²SCAN", "program": "dft", "energy_above_hull_meV_per_atom": 71, "magnetic_order": "antiferromagnetic"}, "notes_on_the_results": {"notes": ["With 2% less and more volume (steps of 0.02 in ln V), and the shape and atoms relaxed, in the same magnetic order, the pressure changes by +2.59 and −2.33 GPa, which is a bulk modulus of 123 GPa. Each 1% of volume changes a by 0.30% and c by 0.41%.", "The integral of the spin density's size, which is 0.28 μB per atom, changes by −2.69% when squeezed and by +2.62% when stretched, so d ln m/d ln V is 1.33."]}, "run_times": {"this_property": ["r²SCAN relaxation in a fixed cell, 5 runs (14 atoms, 432 k-points, spin-polarised): from 26 s (2 steps) to 58 s (4 steps) on 16 vCPUs (Intel Xeon), summing to 3.2 min."]}}